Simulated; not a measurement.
{"formula": "CsLi2SbS4", "space_group": "I-42m", "property": "electric field gradients and quadrupole couplings", "method": {"name": "r²SCAN+rVV10", "program": "dft", "known_error": "In our tests on 74 crystals, 83 quadrupole couplings of various elements lay typically 10% from the measured ones, and within 25% four times in five, though small ones can be far off."}, "notes": ["The gradients are for atoms at rest. Vzz is the tensor's principal value of largest size. A coupling is the size of eQVzz/h, for the isotope's tabulated quadrupole moment Q (Stone, IAEA, INDC(NDS)-0833, 2021).", "Spin–orbit coupling is left out, which can move the gradients at and beside Sb. In our tests it moved some heavy elements' by next to nothing, and Bi's in Bi₂Se₃ by over half.", "The remaining notes are on the crystal's structure and ground state.", "The gap in r²SCAN+rVV10 is typically 20 to 30% too narrow, by our tests."], "structure": {"cell": {"a": 6.896, "c": 8.846}, "sites": [["Cs", "2a", 0, 0, 0], ["Li", "4d", 0, 0.5, 0.25], ["Sb", "2b", 0, 0, 0.5], ["S", "8i", 0.1929, 0.1929, 0.3419]], "relaxed_in": "r²SCAN+rVV10", "starting_structure": "a calculated one from the Alexandria database"}, "values": {"sites": {"Cs": {"Vzz_1e21_V_per_m2": -0.64, "asymmetry": 0.0, "isotope": "133Cs", "quadrupole_coupling_size_MHz": 0.053, "highest_NQR_line_MHz": 0.011}, "Li": {"Vzz_1e21_V_per_m2": 0.145, "asymmetry": 0.0, "isotope": "7Li", "quadrupole_coupling_size_MHz": 0.14, "highest_NQR_line_MHz": 0.07}, "Sb": {"Vzz_1e21_V_per_m2": -2.55, "asymmetry": 0.0, "Vzz_axis": "along c", "isotope": "121Sb", "quadrupole_coupling_size_MHz": 33.5, "highest_NQR_line_MHz": 10.1}, "S": {"Vzz_1e21_V_per_m2": 19.3, "asymmetry": 0.29, "isotope": "33S", "quadrupole_coupling_size_MHz": 32.4, "highest_NQR_line_MHz": 16.4}}}, "ground_state": {"method": "r²SCAN+rVV10", "program": "dft", "energy_above_hull_meV_per_atom": 50, "magnetic_order": "none"}, "notes_on_the_results": {"notes": ["By Löwdin's projections, Sb's p orbital along the axis of Vzz holds 0.83 electrons, and the two across it 0.82 each on average. These counts move charge from anions to cations, so they compare only between sites with like neighbours, and to about 0.03 electron. In our tests an imbalance of under 0.2 electron followed the gradient poorly."]}, "run_times": {"this_property": ["r²SCAN+rVV10 single point with electric field gradients (8 atoms, 192 k-points): 17 s on 4 vCPUs (Intel Xeon).", "r²SCAN+rVV10 single point (8 atoms, 192 k-points): 17 s on 4 vCPUs (Intel Xeon).", "Together these used 2.3 vCPU-minutes."]}}